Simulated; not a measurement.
{"material": "amorphous GeTe₄", "nominal_atomic_percent": {"Ge": 20.0, "Te": 80.0}, "how_its_cells_were_made": "A learned potential (a NEP) cooled 6 melts of about 100 atoms (starting temperature 1200 K) at 0.7 K/ps, under 0.3 GPa, and another, PET-MAD, annealed them. VASP, in r²SCAN+rVV10 without spin, then relaxed each glass's atoms and volume at 0 K. The melts were cooled under a load, which was chosen to bring six trial glasses near their measured densities. So fast a quench leaves more disorder than a real glass has, and the composition may really crystallise or unmix.", "cell": "Number 2 of 6. One cell's values scatter about the glass's.", "atoms_in_the_cell": {"Ge": 20, "Te": 80}, "structure": {"method": "A learned potential's quench, last relaxed in r²SCAN+rVV10 by our DFT code.", "cubic_cell_side_angstrom": 15.298, "positions_angstrom": {"Ge": [[4.99, 3.13, 11.11], [11.83, 8.6, 14.72], [14.12, 1.95, 6.47], [14.88, 2.7, 13.21], [5.49, 14.68, 3.11], [1.82, 14.56, 13.28], [12.47, 1.27, 1.8], [6.02, 3.54, 2.6], [2.01, 6.1, 10.37], [5.92, 3.69, 7.41], [11.5, 4.73, 5.76], [11.65, 0.14, 13.08], [7.56, 4.09, 4.51], [5.19, 9.88, 10.9], [6.46, 6.57, 11.12], [14.15, 11.71, 7.3], [14.48, 6.32, 13.57], [9.14, 0.05, 1.5], [8.28, 9.48, 12.9], [14.95, 6.05, 7.06]], "Te": [[4.73, 11.16, 3.24], [12.06, 10.08, 2.89], [11.51, 2.58, 9.51], [0.25, 1.18, 4.45], [13.43, 8.55, 12.68], [9.6, 7.67, 5.26], [3.36, 11.58, 10.19], [7.5, 3.86, 14.18], [13.71, 5.84, 4.8], [13.9, 7.85, 8.67], [1.54, 6.94, 14.46], [9.55, 7.17, 14.45], [12.9, 13.47, 11.79], [1.51, 9.7, 9.13], [11.05, 11.41, 12.25], [3.43, 1.58, 9.7], [3.88, 0.18, 5.05], [10.18, 6.11, 12.01], [8.33, 13.48, 7.79], [9.19, 14.66, 13.6], [4.45, 13.58, 6.96], [6.52, 1.18, 1.44], [3.95, 13.22, 1.55], [14.98, 4.9, 11.41], [14.16, 0.24, 8.46], [1.95, 0.51, 0.3], [6.13, 14.89, 8.76], [1.7, 8.31, 11.9], [1.33, 8.3, 4.43], [0.91, 12.67, 5.95], [10.0, 9.91, 7.48], [7.16, 11.65, 11.22], [5.69, 1.74, 13.24], [5.79, 9.45, 1.35], [12.18, 13.45, 7.04], [2.61, 10.73, 14.91], [14.94, 3.74, 8.2], [11.49, 11.16, 15.04], [11.93, 2.65, 12.25], [4.1, 14.59, 12.04], [7.82, 10.98, 0.22], [0.52, 9.44, 0.97], [0.73, 12.2, 13.45], [10.51, 11.8, 5.52], [3.62, 3.21, 3.66], [3.45, 7.32, 2.96], [12.86, 7.61, 1.61], [2.42, 5.01, 1.91], [5.17, 7.99, 9.14], [2.09, 6.87, 6.66], [0.09, 11.34, 3.07], [10.33, 5.8, 7.72], [3.34, 3.59, 7.74], [2.22, 2.86, 14.22], [13.02, 4.93, 15.13], [13.36, 9.35, 6.38], [1.45, 14.59, 7.93], [14.74, 11.46, 9.83], [3.87, 5.23, 12.15], [13.59, 0.49, 14.86], [14.39, 13.31, 1.39], [0.18, 0.51, 11.67], [9.26, 15.25, 4.22], [5.75, 5.15, 0.53], [8.22, 0.84, 11.39], [9.86, 5.27, 3.64], [7.14, 3.85, 9.75], [5.69, 8.51, 13.12], [10.29, 2.47, 1.17], [9.34, 9.43, 3.0], [12.17, 14.21, 2.94], [7.36, 10.8, 7.95], [6.37, 5.84, 6.02], [10.13, 0.12, 9.41], [14.44, 2.84, 2.59], [11.6, 2.13, 5.85], [7.39, 1.97, 6.05], [7.42, 13.14, 3.91], [6.12, 12.52, 13.74], [8.85, 8.01, 10.45]]}}, "density": {"method": "The volume that VASP's r²SCAN+rVV10 gave after the learned potential's quench.", "known_error": "It was about 4% under the measured density in 32 chalcogenide glasses and films.", "g_per_cm3": 5.41}, "thermal_conductivity": {"method": "Calculated by the harmonic theory of Allen and Feldman, in r²SCAN+rVV10 without spin, by our plane-wave PAW DFT code. That relaxed the cell's atoms again at its volume, to 0.003 eV/Å, and found its force constants by perturbation theory, at 300 eV and Γ. They were interpolated to 4×4×4 wavevectors. The long-ranged forces of the Born charges are left out in this cell, where the filled and empty levels at that k-point, which may be a defect's, lie within 0.5 eV, and the levels there are smeared by 0.05 eV. A mode's diffusivity sums its couplings to the others by the heat flux, and we gave that sum's delta function a Gaussian's standard deviation of 0.26 meV, which is four spacings of the lower half of the modes. The modes have Bose–Einstein statistics, and the structure is frozen at every temperature. Anharmonicity, the long free paths of sound waves, any electrons' heat and a film's interfaces are left out.", "known_error": "It usually reads low, and it failed its check on changes. For about 35 chalcogenide glasses and films at room temperature, it gave a median of about 0.75 of the measured value, and 0.6 to 1.15 for eight in ten. Most bulk selenides read about 0.7, as did Ge₂Sb₂Te₅, the best-measured film, while one laboratory's films and two Te-rich glasses mostly read high. It followed the changes among bulk Ge–Ga–Se glasses, but among like tellurides it did worse than assuming none. Other temperatures are unchecked, and many such glasses soften or crystallise below 600 K.", "at_300_k_w_per_m_k": 0.127, "along_x_y_and_z_at_300_k_w_per_m_k": [0.122, 0.134, 0.124], "by_temperature_w_per_m_k": {"100 K": 0.121, "150 K": 0.125, "200 K": 0.126, "250 K": 0.127, "300 K": 0.127, "400 K": 0.127, "500 K": 0.127, "600 K": 0.128}}, "run_times": ["r²SCAN+rVV10 relaxation, perturbation theory and Allen–Feldman sums in our DFT code (100 atoms): 3,713 s on 16 vCPUs (AMD EPYC)."]}